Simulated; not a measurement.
{"formula": "CrRh2S4", "space_group": "P4_122", "property": "Bader charges", "method": {"name": "r²SCAN, with Bader's analysis of the density", "program": "our DFT code", "known_error": "In our tests on over 100 crystals, our DFT code's and VASP's mean charges of an element differed by 0.01 e in the median, and by about 0.3 e at most, in perchlorates, where our DFT code's match a calculation with all the electrons."}, "notes": ["Sites are numbered by element in the order of the structure's list, and are given only where an element's atoms differ by 0.05 e or more.", "A Bader charge is not an oxidation state: in a salt it's usually smaller, and in an alloy it also counts how the atoms share the space.", "Our own script averages the atoms' charges, and gives any maximum of the density on a bond between two like atoms of a non-metal or metalloid to those atoms.", "Electrons between the atoms, as in an electride, count as an atom's unless the density has a maximum there.", "The remaining notes are on the crystal's structure and ground state.", "Without a U, r²SCAN can turn an insulating sulfide or selenide with moments into a metal, as r²SCAN did GaV₄S₈ in our tests, though most such metals had no gap in HSE06 either.", "r²SCAN can give a metal moments that are too large, or that the real one lacks, and can choose the wrong order."], "caution": "The crystal's structure or ground state is in some doubt; see the notes after the results.", "values": {"mean_charges_e": {"Cr": 1.35, "Rh": 0.51, "S": -0.59}, "charges_of_unlike_sites_e": {"Rh1": 0.58, "Rh2": 0.44, "S1": -0.67, "S2": -0.51}, "mean_basin_volumes_Å3": {"Cr": 9.5, "Rh": 16.3, "S": 19.4}}, "structure": {"cell": {"a": 6.915, "c": 10.012}, "sites": [["Cr", "4a", 0, 0.2472, 0], ["Rh", "4b", 0.5, 0.2466, 0], ["Rh", "4c", 0.2543, 0.2543, 0.375], ["S", "8d", 0.0104, 0.2494, 0.7623], ["S", "8d", 0.2537, 0.4842, 0.9877]], "relaxed_in": "r²SCAN", "starting_structure": "a calculated one from the Alexandria database"}, "ground_state": {"method": "r²SCAN", "program": "our DFT code", "energy_above_hull_meV_per_atom": 114, "magnetic_order": "antiferromagnetic", "kind_of_order_is_decided_in_this_method": false}, "notes_on_the_results": {"notes": ["The remaining notes are on the crystal's structure and ground state.", "Another structure of this formula, one built by analogy with a form of CrRh₂Se₄, in space group C2/m, lies 26 meV per atom below the crystal.", "The magnetic order is undecided, since the lowest states are too close to rank with confidence."]}, "run_times": {"this_property": ["Our DFT code, r²SCAN single point with Bader charges (56 atoms, 96 k-points, spin-polarised): 4.7 min on 16 vCPUs (Intel Xeon)."]}}